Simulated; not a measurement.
{"formula": "TlIn(SeO4)2", "space_group": "C2/m", "property": "band gap", "method": {"name": "HSE06, without phonons or spin–orbit coupling, but for the values that name the coupling", "program": "dft", "known_error": "In our tests on crystals other than halides to which it gave 4 to 6 eV, HSE06 missed 14 measured band gaps by 0.4 eV on average, nearly always too narrow, and 28 edges of absorption by as much, either way."}, "notes": ["HSE06's band edges were sought on its k-mesh, at points where the ground state's bands lie at or near their edges, and where its own levels pointed to a narrower gap. So a place that symmetry doesn't fix is usually taken from those bands, and is only rough.", "The change that spin–orbit coupling makes to the gap is from HSE06 made self-consistent with it.", "Coordinates of k are in the reciprocal axes of the conventional cell."], "structure": {"cell": {"a": 8.516, "b": 5.597, "c": 8.379, "beta": 95.97}, "sites": [["Tl", "2a", 0, 0, 0], ["In", "2c", 0, 0, 0.5], ["Se", "4i", 0.3798, 0, 0.702], ["O", "4i", 0.2506, 0, 0.541], ["O", "4i", 0.3094, 0, 0.8736], ["O", "8j", 0.0062, 0.2608, 0.3105]], "relaxed_in": "r²SCAN", "starting_structure": "a calculated one, made by putting other elements into a structure from the Materials Project or the Crystallography Open Database and relaxing it with the learned potential PET-OMat"}, "values": {"band_gap_eV": 4.25, "gap_type": "indirect", "valence_top_at": "near k = (0, 0.49, 0.5)", "conduction_bottom_at": "zone-boundary point k = (0, 0, 0.5)", "least_direct_gap_eV": 4.53, "least_direct_gap_at": "zone-boundary point k = (0, 0, 0.5)", "band_gap_with_spin_orbit_eV": 4.23, "least_direct_gap_with_spin_orbit_eV": 4.51}, "ground_state": {"method": "r²SCAN", "program": "dft", "energy_above_hull_meV_per_atom": 0, "band_gap_eV": 3.44, "band_gap_with_spin_orbit_eV": 3.42, "magnetic_order": "none"}, "run_times": {"this_property": ["HSE06 single point with band energies, 2 runs (12 atoms): 12 s (30 k-points, bands at 5 k-points) and 12 s (18 k-points, bands at 2 k-points) on 16 vCPUs (AMD EPYC).", "HSE06+SOC single point with band energies (12 atoms, 18 k-points, bands at 2 k-points): 59 s on 16 vCPUs (AMD EPYC).", "Together these used 22 vCPU-minutes."]}}